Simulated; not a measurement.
{"series": "A free film of a compound in the phase tetragonal (P4₂/nmc) with (101) faces, 6 layers of cations thick, at its crystal's own lattice, bare, doped with 1 × (1 Nb for the host's cation and 1 N for O) in the cell", "what_changes": "the compound", "about": "These values are gathered from the members' own records, and the series may have further members that aren't given here. A pair of members is compared in the methods that have both. The methods disagree on it if two put it in opposite orders, each by more than any stated margin, and it's otherwise too close to tell if one is within that margin. Signs are counted likewise. A percentage is null where the mean size is within the margin. Agreement between methods doesn't show that they're right.", "quantities": [{"quantity": "the segregation energy from the middle to the top layer, in eV for each atom of the first-named dopant", "methods_and_checks": ["Single points, in VASP unless another code is named, on r²SCAN+rVV10 structures that the learned potential PET-MAD searched, at 0 K with static nuclei. One-shot HSE06 is HSE06's energy and levels on r²SCAN+rVV10's orbitals, without self-consistency. Each member is in the lowest form that was found to keep its phase and its dopants' depth, and their sites in those needn't be alike. r²SCAN+rVV10's segregation energies, against 4 estimated from annealed surfaces (Y in ZrO2 and Al2O3, Ca in MgO and Mg in Al2O3): 143% off on average (our mark is 50%), and 3 are too large in size; 4 of 4 have the right sign. This missed our marks. Their trends across dopants, and the solution energies, are unchecked. A search with twice the effort, from another seed, found a lower form, by over 0.05 eV a cell, in 3 of 35 of the dopants' depths that keep their phase. The largest gain was 1.05 eV a cell, or 70% of their mean solution energy."], "members": [{"member": "HfO2", "note": "Its record lists doubts.", "r²SCAN+rVV10": -0.292, "r²SCAN": -0.325, "PBEsol": -0.311, "LDA": -0.26, "one-shot HSE06": -0.342}, {"member": "ZrO2", "r²SCAN+rVV10": -0.237, "r²SCAN": -0.257, "PBEsol": -0.277, "LDA": -0.275, "one-shot HSE06": -0.298}], "agreement": {"margin": 0.03, "all methods": {"on_each_member's_sign": {"agree": 2, "disagree": 0}, "on_each_pair's_order": {"agree": 0, "disagree": 0, "too_close_to_tell": 1}}, "r²SCAN against r²SCAN+rVV10": {"on_each_member's_sign": {"agree": 2, "disagree": 0}, "on_each_pair's_order": {"agree": 1, "disagree": 0}, "mean_difference": -0.0265, "mean_absolute_difference_as_percent_of_the_mean_size": 10.0, "mean_absolute_difference_in_changes_between_members_as_percent_of_their_mean_size": 23.6}, "PBEsol against r²SCAN+rVV10": {"on_each_member's_sign": {"agree": 2, "disagree": 0}, "on_each_pair's_order": {"agree": 1, "disagree": 0}, "mean_difference": -0.0295, "mean_absolute_difference_as_percent_of_the_mean_size": 11.2, "mean_absolute_difference_in_changes_between_members_as_percent_of_their_mean_size": 38.2}, "LDA against r²SCAN+rVV10": {"on_each_member's_sign": {"agree": 2, "disagree": 0}, "on_each_pair's_order": {"agree": 0, "disagree": 0, "too_close_to_tell": 1}, "mean_difference": -0.003, "mean_absolute_difference_as_percent_of_the_mean_size": 13.2, "mean_absolute_difference_in_changes_between_members_as_percent_of_their_mean_size": 127.3}, "one-shot HSE06 against r²SCAN+rVV10": {"on_each_member's_sign": {"agree": 2, "disagree": 0}, "on_each_pair's_order": {"agree": 1, "disagree": 0}, "mean_difference": -0.0555, "mean_absolute_difference_as_percent_of_the_mean_size": 21.0, "mean_absolute_difference_in_changes_between_members_as_percent_of_their_mean_size": 20.0}}}, {"quantity": "the segregation energy from the middle to the second layer, in eV for each atom of the first-named dopant", "methods_and_checks": ["Single points, in VASP unless another code is named, on r²SCAN+rVV10 structures that the learned potential PET-MAD searched, at 0 K with static nuclei. One-shot HSE06 is HSE06's energy and levels on r²SCAN+rVV10's orbitals, without self-consistency. Each member is in the lowest form that was found to keep its phase and its dopants' depth, and their sites in those needn't be alike. r²SCAN+rVV10's segregation energies, against 4 estimated from annealed surfaces (Y in ZrO2 and Al2O3, Ca in MgO and Mg in Al2O3): 143% off on average (our mark is 50%), and 3 are too large in size; 4 of 4 have the right sign. This missed our marks. Their trends across dopants, and the solution energies, are unchecked. A search with twice the effort, from another seed, found a lower form, by over 0.05 eV a cell, in 3 of 35 of the dopants' depths that keep their phase. The largest gain was 1.05 eV a cell, or 70% of their mean solution energy."], "members": [{"member": "HfO2", "note": "Its record lists doubts.", "r²SCAN+rVV10": -0.115, "r²SCAN": -0.149, "PBEsol": -0.132, "LDA": -0.097, "one-shot HSE06": -0.185}, {"member": "ZrO2", "r²SCAN+rVV10": -0.114, "r²SCAN": -0.126, "PBEsol": -0.155, "LDA": -0.151, "one-shot HSE06": -0.181}], "agreement": {"margin": 0.03, "all methods": {"on_each_member's_sign": {"agree": 2, "disagree": 0}, "on_each_pair's_order": {"agree": 0, "disagree": 0, "too_close_to_tell": 1}}, "r²SCAN against r²SCAN+rVV10": {"on_each_member's_sign": {"agree": 2, "disagree": 0}, "on_each_pair's_order": {"agree": 0, "disagree": 0, "too_close_to_tell": 1}, "mean_difference": -0.023, "mean_absolute_difference_as_percent_of_the_mean_size": 20.1, "mean_absolute_difference_in_changes_between_members_as_percent_of_their_mean_size": null}, "PBEsol against r²SCAN+rVV10": {"on_each_member's_sign": {"agree": 2, "disagree": 0}, "on_each_pair's_order": {"agree": 0, "disagree": 0, "too_close_to_tell": 1}, "mean_difference": -0.029, "mean_absolute_difference_as_percent_of_the_mean_size": 25.3, "mean_absolute_difference_in_changes_between_members_as_percent_of_their_mean_size": null}, "LDA against r²SCAN+rVV10": {"on_each_member's_sign": {"agree": 2, "disagree": 0}, "on_each_pair's_order": {"agree": 0, "disagree": 0, "too_close_to_tell": 1}, "mean_difference": -0.0095, "mean_absolute_difference_as_percent_of_the_mean_size": 24.0, "mean_absolute_difference_in_changes_between_members_as_percent_of_their_mean_size": null}, "one-shot HSE06 against r²SCAN+rVV10": {"on_each_member's_sign": {"agree": 2, "disagree": 0}, "on_each_pair's_order": {"agree": 0, "disagree": 0, "too_close_to_tell": 1}, "mean_difference": -0.0685, "mean_absolute_difference_as_percent_of_the_mean_size": 59.8, "mean_absolute_difference_in_changes_between_members_as_percent_of_their_mean_size": null}}}, {"quantity": "the segregation energy from the second to the top layer, in eV for each atom of the first-named dopant", "methods_and_checks": ["Single points, in VASP unless another code is named, on r²SCAN+rVV10 structures that the learned potential PET-MAD searched, at 0 K with static nuclei. One-shot HSE06 is HSE06's energy and levels on r²SCAN+rVV10's orbitals, without self-consistency. Each member is in the lowest form that was found to keep its phase and its dopants' depth, and their sites in those needn't be alike. r²SCAN+rVV10's segregation energies, against 4 estimated from annealed surfaces (Y in ZrO2 and Al2O3, Ca in MgO and Mg in Al2O3): 143% off on average (our mark is 50%), and 3 are too large in size; 4 of 4 have the right sign. This missed our marks. Their trends across dopants, and the solution energies, are unchecked. A search with twice the effort, from another seed, found a lower form, by over 0.05 eV a cell, in 3 of 35 of the dopants' depths that keep their phase. The largest gain was 1.05 eV a cell, or 70% of their mean solution energy."], "members": [{"member": "HfO2", "note": "Its record lists doubts.", "r²SCAN+rVV10": -0.177, "r²SCAN": -0.176, "PBEsol": -0.179, "LDA": -0.163, "one-shot HSE06": -0.157}, {"member": "ZrO2", "r²SCAN+rVV10": -0.123, "r²SCAN": -0.131, "PBEsol": -0.122, "LDA": -0.124, "one-shot HSE06": -0.117}], "agreement": {"margin": 0.03, "all methods": {"on_each_member's_sign": {"agree": 2, "disagree": 0}, "on_each_pair's_order": {"agree": 1, "disagree": 0}}, "r²SCAN against r²SCAN+rVV10": {"on_each_member's_sign": {"agree": 2, "disagree": 0}, "on_each_pair's_order": {"agree": 1, "disagree": 0}, "mean_difference": -0.0035, "mean_absolute_difference_as_percent_of_the_mean_size": 3.0, "mean_absolute_difference_in_changes_between_members_as_percent_of_their_mean_size": 16.7}, "PBEsol against r²SCAN+rVV10": {"on_each_member's_sign": {"agree": 2, "disagree": 0}, "on_each_pair's_order": {"agree": 1, "disagree": 0}, "mean_difference": -0.0005, "mean_absolute_difference_as_percent_of_the_mean_size": 1.0, "mean_absolute_difference_in_changes_between_members_as_percent_of_their_mean_size": 5.6}, "LDA against r²SCAN+rVV10": {"on_each_member's_sign": {"agree": 2, "disagree": 0}, "on_each_pair's_order": {"agree": 1, "disagree": 0}, "mean_difference": 0.0065, "mean_absolute_difference_as_percent_of_the_mean_size": 5.0, "mean_absolute_difference_in_changes_between_members_as_percent_of_their_mean_size": 27.8}, "one-shot HSE06 against r²SCAN+rVV10": {"on_each_member's_sign": {"agree": 2, "disagree": 0}, "on_each_pair's_order": {"agree": 1, "disagree": 0}, "mean_difference": 0.013, "mean_absolute_difference_as_percent_of_the_mean_size": 8.7, "mean_absolute_difference_in_changes_between_members_as_percent_of_their_mean_size": 25.9}}}, {"quantity": "the solution energy in the middle, against the dopants' and the host's own compounds, in eV for each atom of the first-named dopant", "methods_and_checks": ["Single points, in VASP unless another code is named, on r²SCAN+rVV10 structures that the learned potential PET-MAD searched, at 0 K with static nuclei. One-shot HSE06 is HSE06's energy and levels on r²SCAN+rVV10's orbitals, without self-consistency. Each member is in the lowest form that was found to keep its phase and its dopants' depth, and their sites in those needn't be alike. r²SCAN+rVV10's segregation energies, against 4 estimated from annealed surfaces (Y in ZrO2 and Al2O3, Ca in MgO and Mg in Al2O3): 143% off on average (our mark is 50%), and 3 are too large in size; 4 of 4 have the right sign. This missed our marks. Their trends across dopants, and the solution energies, are unchecked. A search with twice the effort, from another seed, found a lower form, by over 0.05 eV a cell, in 3 of 35 of the dopants' depths that keep their phase. The largest gain was 1.05 eV a cell, or 70% of their mean solution energy."], "members": [{"member": "HfO2", "note": "Its record lists doubts.", "r²SCAN+rVV10": 0.56, "r²SCAN": 0.542, "PBEsol": 0.585, "LDA": 0.621, "one-shot HSE06": 0.57}, {"member": "ZrO2", "r²SCAN+rVV10": 0.583, "r²SCAN": 0.547, "PBEsol": 0.618, "LDA": 0.705, "one-shot HSE06": 0.594}], "agreement": {"margin": 0.03, "all methods": {"on_each_member's_sign": {"agree": 2, "disagree": 0}, "on_each_pair's_order": {"agree": 0, "disagree": 0, "too_close_to_tell": 1}}, "r²SCAN against r²SCAN+rVV10": {"on_each_member's_sign": {"agree": 2, "disagree": 0}, "on_each_pair's_order": {"agree": 0, "disagree": 0, "too_close_to_tell": 1}, "mean_difference": -0.027, "mean_absolute_difference_as_percent_of_the_mean_size": 4.7, "mean_absolute_difference_in_changes_between_members_as_percent_of_their_mean_size": null}, "PBEsol against r²SCAN+rVV10": {"on_each_member's_sign": {"agree": 2, "disagree": 0}, "on_each_pair's_order": {"agree": 0, "disagree": 0, "too_close_to_tell": 1}, "mean_difference": 0.03, "mean_absolute_difference_as_percent_of_the_mean_size": 5.2, "mean_absolute_difference_in_changes_between_members_as_percent_of_their_mean_size": null}, "LDA against r²SCAN+rVV10": {"on_each_member's_sign": {"agree": 2, "disagree": 0}, "on_each_pair's_order": {"agree": 0, "disagree": 0, "too_close_to_tell": 1}, "mean_difference": 0.0915, "mean_absolute_difference_as_percent_of_the_mean_size": 16.0, "mean_absolute_difference_in_changes_between_members_as_percent_of_their_mean_size": null}, "one-shot HSE06 against r²SCAN+rVV10": {"on_each_member's_sign": {"agree": 2, "disagree": 0}, "on_each_pair's_order": {"agree": 0, "disagree": 0, "too_close_to_tell": 1}, "mean_difference": 0.0105, "mean_absolute_difference_as_percent_of_the_mean_size": 1.8, "mean_absolute_difference_in_changes_between_members_as_percent_of_their_mean_size": null}}}, {"quantity": "the solution energy in the top layer, against the dopants' and the host's own compounds, in eV for each atom of the first-named dopant", "methods_and_checks": ["Single points, in VASP unless another code is named, on r²SCAN+rVV10 structures that the learned potential PET-MAD searched, at 0 K with static nuclei. One-shot HSE06 is HSE06's energy and levels on r²SCAN+rVV10's orbitals, without self-consistency. Each member is in the lowest form that was found to keep its phase and its dopants' depth, and their sites in those needn't be alike. r²SCAN+rVV10's segregation energies, against 4 estimated from annealed surfaces (Y in ZrO2 and Al2O3, Ca in MgO and Mg in Al2O3): 143% off on average (our mark is 50%), and 3 are too large in size; 4 of 4 have the right sign. This missed our marks. Their trends across dopants, and the solution energies, are unchecked. A search with twice the effort, from another seed, found a lower form, by over 0.05 eV a cell, in 3 of 35 of the dopants' depths that keep their phase. The largest gain was 1.05 eV a cell, or 70% of their mean solution energy."], "members": [{"member": "HfO2", "note": "Its record lists doubts.", "r²SCAN+rVV10": 0.268, "r²SCAN": 0.217, "PBEsol": 0.274, "LDA": 0.361, "one-shot HSE06": 0.228}, {"member": "ZrO2", "r²SCAN+rVV10": 0.346, "r²SCAN": 0.29, "PBEsol": 0.341, "LDA": 0.43, "one-shot HSE06": 0.296}], "agreement": {"margin": 0.03, "all methods": {"on_each_member's_sign": {"agree": 2, "disagree": 0}, "on_each_pair's_order": {"agree": 1, "disagree": 0}}, "r²SCAN against r²SCAN+rVV10": {"on_each_member's_sign": {"agree": 2, "disagree": 0}, "on_each_pair's_order": {"agree": 1, "disagree": 0}, "mean_difference": -0.0535, "mean_absolute_difference_as_percent_of_the_mean_size": 17.4, "mean_absolute_difference_in_changes_between_members_as_percent_of_their_mean_size": 6.4}, "PBEsol against r²SCAN+rVV10": {"on_each_member's_sign": {"agree": 2, "disagree": 0}, "on_each_pair's_order": {"agree": 1, "disagree": 0}, "mean_difference": 0.0005, "mean_absolute_difference_as_percent_of_the_mean_size": 1.8, "mean_absolute_difference_in_changes_between_members_as_percent_of_their_mean_size": 14.1}, "LDA against r²SCAN+rVV10": {"on_each_member's_sign": {"agree": 2, "disagree": 0}, "on_each_pair's_order": {"agree": 1, "disagree": 0}, "mean_difference": 0.0885, "mean_absolute_difference_as_percent_of_the_mean_size": 28.8, "mean_absolute_difference_in_changes_between_members_as_percent_of_their_mean_size": 11.5}, "one-shot HSE06 against r²SCAN+rVV10": {"on_each_member's_sign": {"agree": 2, "disagree": 0}, "on_each_pair's_order": {"agree": 1, "disagree": 0}, "mean_difference": -0.045, "mean_absolute_difference_as_percent_of_the_mean_size": 14.7, "mean_absolute_difference_in_changes_between_members_as_percent_of_their_mean_size": 12.8}}}, {"quantity": "the change in the top's vacuum level over the bottom's, with the dopants in the top layer, in eV", "methods_and_checks": ["Single points, in VASP unless another code is named, on r²SCAN+rVV10 structures that the learned potential PET-MAD searched, at 0 K with static nuclei. One-shot HSE06 is HSE06's energy and levels on r²SCAN+rVV10's orbitals, without self-consistency. Each member is in the lowest form that was found to keep its phase and its dopants' depth, and their sites in those needn't be alike. It hasn't been checked against measurements. A search with twice the effort, from another seed, found a lower form, by over 0.05 eV a cell, in 3 of 35 of the dopants' depths that keep their phase. The largest gain was 1.05 eV a cell, or 70% of their mean solution energy. A doped film often has several nearly tied forms, and which is lowest can change the vacuum's step by 1 eV, or as much as its whole size."], "members": [{"member": "HfO2", "note": "Its record lists doubts.", "r²SCAN+rVV10": -0.09, "r²SCAN": -0.09, "PBEsol": -0.08, "LDA": -0.08}, {"member": "ZrO2", "r²SCAN+rVV10": -0.11, "r²SCAN": -0.11, "PBEsol": -0.1, "LDA": -0.1}], "agreement": {"margin": 0.05, "all methods": {"on_each_member's_sign": {"agree": 2, "disagree": 0}, "on_each_pair's_order": {"agree": 0, "disagree": 0, "too_close_to_tell": 1}}, "r²SCAN against r²SCAN+rVV10": {"on_each_member's_sign": {"agree": 2, "disagree": 0}, "on_each_pair's_order": {"agree": 0, "disagree": 0, "too_close_to_tell": 1}, "mean_difference": 0.0, "mean_absolute_difference_as_percent_of_the_mean_size": 0.0, "mean_absolute_difference_in_changes_between_members_as_percent_of_their_mean_size": null}, "PBEsol against r²SCAN+rVV10": {"on_each_member's_sign": {"agree": 2, "disagree": 0}, "on_each_pair's_order": {"agree": 0, "disagree": 0, "too_close_to_tell": 1}, "mean_difference": 0.01, "mean_absolute_difference_as_percent_of_the_mean_size": 10.0, "mean_absolute_difference_in_changes_between_members_as_percent_of_their_mean_size": null}, "LDA against r²SCAN+rVV10": {"on_each_member's_sign": {"agree": 2, "disagree": 0}, "on_each_pair's_order": {"agree": 0, "disagree": 0, "too_close_to_tell": 1}, "mean_difference": 0.01, "mean_absolute_difference_as_percent_of_the_mean_size": 10.0, "mean_absolute_difference_in_changes_between_members_as_percent_of_their_mean_size": null}}}]}